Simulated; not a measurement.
{"defect": "a vacancy of O", "place": "0.2 Å into the amorphous SiO₂ from interface 1, amorphous Y₂O₃ under amorphous SiO₂", "stack": "amorphous Y₂O₃ on amorphous SiO₂", "series": ["the O vacancy in a stack of amorphous Y₂O₃ on amorphous SiO₂, by its depth at interface 1, amorphous Y₂O₃ under amorphous SiO₂"], "model": "The clean cell has 205 atoms and is 11.0 × 11.0 Å in the plane. It repeats 12 Å of amorphous Y₂O₃ and 13 Å of amorphous SiO₂, with no vacuum. The periodic stack has 12 Å of amorphous Y₂O₃ and 13 Å of amorphous SiO₂, with two abrupt interfaces and no hydrogen. Both glasses were melted and quenched together, with walls to keep their cations from mixing, on the learned potential NEP89, and then annealed on the learned potential PET-MAD, while a restraint kept the layers from polarising along the normal. This one was chosen from 8 that r²SCAN relaxed, by their energies, gaps, built-in fields and odd coordinations. r²SCAN aged it by keeping whichever of 770 local disturbances lowered it, and relaxed its atoms and its period at a fixed area. The disorder of so small a cell leaves a built-in field of about 0.5 V/nm in the amorphous Y₂O₃, in r²SCAN. It is one model of many possible local structures.", "method": "Plane-wave PAW DFT in our DFT code, with waves that fade out about a cutoff of 510 eV and end at 561, the one k-point (¼, ¼, ¼) and 0.01 eV of Gaussian smearing. The meta-GGA r²SCAN and the screened hybrid HSE06 each relaxed all the atoms, at a fixed lattice. The learned potential PET-MAD, which knows no charge, relaxed 50 starts near this site and proposed 10 forms. Rough neutral single points, and then the relaxed states' orbitals, suggested which charges could be stable with the Fermi level between about -1.4 and 6.1 eV on HSE06's scale below. No charge past ±4 was tried, nor past ±2 in a cell that differs from the clean one only by an O atom or an added H. r²SCAN relaxed the likeliest forms, and some that were built by rule, with the charge +2, +1 or 0. In each charge that it held, it also relaxed any new form among the lowest two that another learned potential found from those forms and 32 or more distortions. That search had two rounds, whose starts and forms are counted together, repeats included. The second had more and other distortions, and handed up to twice as many forms to r²SCAN. HSE06 relaxed the lowest of them and further starts, with the charge +2, +1 or 0. Each charge's lowest state was then solved again, in every functional, with a free spin and a search for lower electronic states. A charge counts only if it stays at the defect. Its periodic images are removed by this study's own solution of Komsa and Pasquarello's model, with a Gaussian charge and a fitted dipole between layers of calculated permittivity, lined up at the far atoms. As a check, HSE06 relaxed each state again in a cell of twice the area, without that search. A layer's band edges are calculated apart, in the same functional on a k-mesh, and lined up by the potential at its inner atoms. They are the bulk material's, and lack a thin layer's confinement, though a monolayer's are those of the lone sheet. A crystal's have r²SCAN's shift from spin–orbit coupling, which nothing else has, and a glass's lie in the tails of its bands. No energy has vibrations or temperature.", "known_errors": "Against 10 measured levels of dangling bonds at Si and SiC under SiO₂, HSE06 was 0.58 eV off on average (28% of the gap). That failed our check, as it did no better between like cases than predicting no change. On Si its +1/0 levels were on average 0.31 eV too low (28%), and its 0/−1 levels 0.13 eV too high (12%). On SiC those of a C adatom over a second-layer C, which may not be the measured centre, were 2.01 eV too high (62%). Against 46 measured levels of main-group defects in bulk crystals, placed in the middle of such stacks' channels, HSE06 gave a value for 43, and was 0.13 eV off on average (7% of the gap). That missed our marks, but beat predicting no change between like cases. Against 24 measured levels of transition metals placed likewise, HSE06 was 0.18 eV off on average (13% of the gap). That passed our check. Against 9 measured levels in insulators, which are less surely assigned, HSE06 gave a value for 7, and was 0.54 eV off on average (8% of the insulator's calculated gap), mostly too low. That missed our marks, but beat predicting no change between like cases. Against 36 measured valence offsets at insulators, HSE06 was 0.73 eV off on average (36% of their size), mostly too low. That missed our marks, but beat predicting no change between like cases. HSE06's isotropic hyperfine couplings were a median of 22% from 9 measured ones. That missed our marks, but beat predicting no change between like cases. A 4×4 k-mesh moved r²SCAN's formation energies of seven defects by up to 0.03 eV (about 1%) in a stack on Si that is 12 Å wide, and a Si vacancy's by 0.18 eV (about 5%) in one of 11 Å. The search for forms had one round unless the method says two, and it can miss a lower one, above all in a glass. After one round, a harder search put some charge over 0.1 eV lower in r²SCAN in 18 of 70 random defects, by 0.55 eV on average (19% of those formation energies) and up to 1.3. After two, a third round did so in 8 of 50 others, by 0.47 eV on average (23% of those formation energies) and up to 1.0. A state with fewer than two unpaired electrons had our DFT code's light search for lower electronic states, and its standard one lowered none of 180 such states. In 139 defects, VASP's r²SCAN levels on the same structures differed by 0.02 eV on average (0.8% of the first layer's HSE06 gap).", "notes": ["A cell of twice the area moves HSE06's energy of charge +2 by -0.23 eV, so the values aren't converged to better than that.", "The defect may have further levels in its own layer's wider gap, since a charge whose orbital lies in the bands of amorphous Y₂O₃ can't be kept on it here."], "conventions": "Edges, levels and orbitals count from each functional's own valence edge of amorphous Y₂O₃, where that layer comes nearest to the defect. A formation energy has the Fermi level there, and exchanges atoms with O₂ molecules. Atoms keep their numbers in the clean stack. The near atoms' places count from the defect's centre, with z across the layers. Each is at its periodic image nearest that, so a bond may cross the cell's edge. An IAO charge is an atom's charge in our DFT code's intrinsic atomic orbitals. A distortion includes any shift of whole layers against each other, which so small a cell can exaggerate.", "the_site_in_the_clean_stack_in_HSE06": {"atoms": [{"atom": "O140", "bonds_angstrom": ["Si 1.641", "Si 1.654", "Y 2.536"], "bond_angles_degrees": [97.7, 120.0, 142.3], "iao_charge": -0.9}], "distances_between_its_neighbours_angstrom": [3.12, 3.2, 3.65]}, "band_edges_eV": {"HSE06": {"amorphous Y₂O₃": {"valence": 0.0, "conduction": 5.15}, "amorphous SiO₂": {"valence": -1.42, "conduction": 6.06}}, "HISS": {"amorphous Y₂O₃": {"valence": 0.0, "conduction": 5.89}, "amorphous SiO₂": {"valence": -1.65, "conduction": 6.89}}, "TASK": {"amorphous Y₂O₃": {"valence": 0.0, "conduction": 5.53}, "amorphous SiO₂": {"valence": -1.49, "conduction": 7.01}}, "r²SCAN": {"amorphous Y₂O₃": {"valence": 0.0, "conduction": 4.19}, "amorphous SiO₂": {"valence": -1.26, "conduction": 5.11}}}, "lowest held charges as the Fermi level rises through the gap of amorphous Y₂O₃": {"HSE06": ["+2", "0"], "HISS": ["+2", "0"], "TASK": ["+2", "0"], "r²SCAN": ["+2", "0"]}, "charge_transition_levels": [{"charges": "+2/+1", "eV": {"HSE06": 2.12, "HISS": 2.57, "TASK": 1.52, "r²SCAN": 1.24}, "against amorphous Y₂O₃": {"in the gap": ["HSE06", "HISS", "TASK", "r²SCAN"]}, "in_HSE06": {"both_charges_can_be_the_lowest": false, "mass_weighted_distortion_angstrom_root_u": 10.7, "note": "The two charges differ in their bonds, so the distortion and any relaxation energy include that rebonding, which may have a barrier.", "from the edges of amorphous Y₂O₃, eV": {"over_valence": 2.12, "under_conduction": 3.03}, "from the edges of amorphous SiO₂, eV": {"over_valence": 3.54, "under_conduction": 3.94}, "at the fixed atoms of charge +2": {"vertical_level_eV": 4.72, "relaxation_energy_eV": 2.6}, "eV in a cell of twice the area": 2.24}}, {"charges": "+2/0", "eV": {"HSE06": 1.36, "HISS": 1.79, "TASK": 0.78, "r²SCAN": 0.62}, "against amorphous Y₂O₃": {"in the gap": ["HSE06", "HISS", "TASK", "r²SCAN"]}, "in_HSE06": {"both_charges_can_be_the_lowest": true, "mass_weighted_distortion_angstrom_root_u": 12.2, "note": "The two charges differ in their bonds, so the distortion and any relaxation energy include that rebonding, which may have a barrier.", "from the edges of amorphous Y₂O₃, eV": {"over_valence": 1.36, "under_conduction": 3.79}, "from the edges of amorphous SiO₂, eV": {"over_valence": 2.78, "under_conduction": 4.7}, "eV in a cell of twice the area": 1.46}}, {"charges": "+1/0", "eV": {"HSE06": 0.6, "HISS": 1.01, "TASK": 0.04, "r²SCAN": 0.01}, "against amorphous Y₂O₃": {"in the gap": ["HSE06", "HISS", "TASK", "r²SCAN"]}, "in_HSE06": {"both_charges_can_be_the_lowest": false, "mass_weighted_distortion_angstrom_root_u": 2.9, "from the edges of amorphous Y₂O₃, eV": {"over_valence": 0.6, "under_conduction": 4.55}, "from the edges of amorphous SiO₂, eV": {"over_valence": 2.01, "under_conduction": 5.46}, "at the fixed atoms of charge +1": {"vertical_level_eV": 2.56, "relaxation_energy_eV": 1.96}, "eV in a cell of twice the area": 0.68}}], "U = E(q+1) + E(q−1) − 2E(q), in eV, by q": {"+1": {"HSE06": -1.52, "HISS": -1.56, "TASK": -1.49, "r²SCAN": -1.23}}, "charge_states": [{"charge": "+2", "formation_energy_eV": {"HSE06": 2.69, "HISS": 2.21, "r²SCAN": 4.36}, "in_HSE06": {"net_spin_moment_mu_B": 0, "atoms": [{"atom": "Si101", "bonds_angstrom": {"O45": 1.574, "O42": 1.592, "O93": 1.662, "O99": 1.747}, "bond_angles_degrees": [87.6, 105.0, 105.5, 115.6, 117.6, 118.6], "iao_charge": 1.7, "iao_charge_in_the_clean_stack": 1.74}, {"atom": "Si119", "bonds_angstrom": {"O180": 1.542, "O66": 1.546, "O187": 1.566}, "bond_angles_degrees": [114.9, 116.5, 128.2], "iao_charge": 1.83, "iao_charge_in_the_clean_stack": 1.79}, {"atom": "Y3", "bonds_angstrom": {"O145": 2.093, "O79": 2.209, "O44": 2.235, "O53": 2.34, "O42": 2.348}, "iao_charge": 1.28, "iao_charge_in_the_clean_stack": 1.29}, {"atom": "Y5", "bonds_angstrom": {"O95": 2.116, "O178": 2.169, "O155": 2.276, "O189": 2.485, "O180": 2.501, "O57": 2.606}, "iao_charge": 1.31, "iao_charge_in_the_clean_stack": 1.34}, {"atom": "O99", "bonds_angstrom": {"Si120": 1.686, "Si101": 1.747, "Y19": 2.455, "Y18": 2.73}, "bond_angles_degrees": [87.6, 89.6, 95.6, 109.5, 117.3, 133.0], "iao_charge": -0.9, "iao_charge_in_the_clean_stack": -0.89}], "distances_across_the_defect_angstrom": {"Si101–Y3": 3.75, "Si101–Si119": 4.3, "Si119–Y3": 4.36}, "new_bonds_angstrom": {"O99–Si101": 1.75}, "broken_bonds_angstrom": {"Y5–O99": 3.24}, "largest_move_of_a_host_atom_angstrom": {"within 5 Å": 0.73, "beyond": 0.19}, "localised_orbitals": [{"eV": 4.24, "spin": "both", "filling": 0.0, "share_on_the_near_atoms": 0.8, "largest_shares": {"Si119": 0.32, "O180": 0.11, "O66": 0.09, "O187": 0.07}}, {"eV": 5.1, "spin": "both", "filling": 0.0, "share_on_the_near_atoms": 0.76, "largest_shares": {"Si119": 0.34, "O180": 0.09, "O66": 0.09, "O187": 0.07}}], "included_correction_for_periodic_images_eV": 0.4, "near_atoms_angstrom": {"O42": [-0.17, 1.76, -1.34], "Si119": [-0.01, -1.74, 1.49], "Si101": [0.89, 2.11, -0.2], "O66": [-0.83, -0.68, 2.26], "O93": [0.33, 2.23, 1.36], "Y3": [-1.57, 0.07, -2.16], "O180": [-0.48, -2.69, 0.37], "O57": [2.18, -1.56, -0.85], "O45": [2.37, 1.58, -0.35], "O187": [1.54, -1.75, 1.75], "O79": [0.28, -0.41, -3.27], "O196": [-3.08, -1.37, 0.37], "Si103": [2.74, -1.93, 0.63], "O53": [-3.22, 0.99, -0.77], "Si106": [-1.37, -0.02, 3.67], "O44": [-2.27, -2.03, -2.47], "O99": [1.01, 3.85, -0.21], "O170": [3.81, -0.78, 1.05], "Y32": [1.21, 1.76, -3.52], "Si120": [0.79, 3.81, 1.46], "Y5": [1.23, -3.99, -0.91], "O145": [-2.12, 0.97, -3.97], "Y19": [-0.97, 4.22, -1.61], "O189": [3.19, -3.44, 0.51], "O155": [-0.9, -4.64, -1.38], "O95": [1.17, -3.75, -3.02], "Y18": [3.67, 3.65, -0.78], "O178": [2.83, -5.36, -1.43]}}, "change of HSE06's formation energy in a cell of twice the area, eV": -0.23}, {"charge": "+1", "formation_energy_eV": {"HSE06": 4.81, "HISS": 4.78, "r²SCAN": 5.59}, "in_HSE06": {"net_spin_moment_mu_B": 1, "atoms": [{"atom": "Si101", "bonds_angstrom": {"O45": 1.582, "O42": 1.605, "O93": 1.622}, "bond_angles_degrees": [111.4, 114.2, 114.7], "iao_charge": 1.46, "iao_charge_in_the_clean_stack": 1.74}, {"atom": "Si119", "bonds_angstrom": {"O180": 1.567, "O66": 1.571, "O187": 1.609}, "bond_angles_degrees": [111.3, 113.7, 121.5], "iao_charge": 1.55, "iao_charge_in_the_clean_stack": 1.79}, {"atom": "Y3", "bonds_angstrom": {"O145": 2.167, "O44": 2.206, "O79": 2.228, "O42": 2.369, "O53": 2.374, "O180": 2.45}, "iao_charge": 1.26, "iao_charge_in_the_clean_stack": 1.29}, {"atom": "Y5", "bonds_angstrom": {"O178": 2.138, "O95": 2.165, "O155": 2.297, "O99": 2.335, "O189": 2.38, "O57": 2.957}, "iao_charge": 1.32, "iao_charge_in_the_clean_stack": 1.34}, {"atom": "O180", "bonds_angstrom": {"Si119": 1.567, "Y3": 2.45, "Y37": 2.596}, "bond_angles_degrees": [96.5, 117.7, 127.9], "iao_charge": -0.89, "iao_charge_in_the_clean_stack": -0.91}], "distances_across_the_defect_angstrom": {"Si101–Si119": 2.78, "Si119–Y3": 3.47, "Si101–Y3": 3.48}, "new_bonds_angstrom": {"Y3–O180": 2.45}, "broken_bonds_angstrom": {"Y5–O180": 3.34}, "largest_move_of_a_host_atom_angstrom": {"within 5 Å": 1.15, "beyond": 0.25}, "hirshfeld_spins": {"Si101": 0.3, "Si119": 0.26, "O180": 0.08, "O42": 0.07}, "hyperfine_couplings_MHz": [{"atom": "Si101", "isotope": "Si-29", "isotropic": -224.8, "principal_values": [-280.4, -197.4, -196.7]}, {"atom": "Si119", "isotope": "Si-29", "isotropic": -133.6, "principal_values": [-173.9, -113.9, -113.1]}, {"atom": "O66", "isotope": "O-17", "isotropic": -40.0, "principal_values": [-60.1, -30.1, -29.7]}, {"atom": "O42", "isotope": "O-17", "isotropic": -23.0, "principal_values": [-50.5, -9.4, -9.0]}], "localised_orbitals": [{"eV": 1.85, "spin": "down", "filling": 0.0, "share_on_the_near_atoms": 0.94, "largest_shares": {"Si101": 0.29, "Si119": 0.25, "O180": 0.08, "O42": 0.08}}], "included_correction_for_periodic_images_eV": 0.09, "near_atoms_angstrom": {"Si119": [0.01, -1.01, 0.89], "Si101": [0.79, 1.5, 0.0], "O180": [-0.68, -1.62, -0.37], "O42": [-0.15, 1.69, -1.29], "O66": [-0.83, -0.47, 2.1], "Y3": [-1.53, -0.07, -2.07], "O187": [1.29, -1.84, 1.4], "O93": [0.31, 2.44, 1.23], "O45": [2.34, 1.57, -0.3], "O57": [2.37, -1.51, -0.97], "O79": [0.31, -0.49, -3.27], "Si103": [2.69, -1.97, 0.55], "O53": [-3.22, 0.91, -0.73], "O196": [-3.33, -1.45, 0.5], "Si106": [-1.33, -0.02, 3.58], "O170": [3.73, -0.86, 1.13], "Y32": [1.19, 1.7, -3.44], "O44": [-2.34, -2.06, -2.57], "Y37": [-2.68, -3.27, -0.46], "O145": [-2.05, 0.93, -3.92], "Y5": [1.3, -4.27, -0.87], "O99": [1.04, 4.5, -0.23], "O189": [3.13, -3.49, 0.45], "O155": [-0.94, -4.58, -1.27], "O95": [1.19, -3.89, -2.99], "O178": [3.0, -5.37, -1.57]}}, "change of HSE06's formation energy in a cell of twice the area, eV": -0.12, "higher_forms_without_the_electronic_search": {"r²SCAN": [{"eV_higher": 0.59, "net_spin_moment_mu_B": 1, "new_bonds_angstrom": {"O99–Si101": 1.76}, "broken_bonds_angstrom": {"Y5–O99": 3.31}}]}}, {"charge": "0", "formation_energy_eV": {"HSE06": 5.4, "HISS": 5.8, "r²SCAN": 5.6}, "in_HSE06": {"net_spin_moment_mu_B": 0, "atoms": [{"atom": "Si101", "bonds_angstrom": {"O45": 1.624, "O42": 1.658, "O93": 1.659, "Si119": 2.42}, "bond_angles_degrees": [105.5, 107.3, 107.3, 108.1, 108.3, 119.4], "iao_charge": 1.27, "iao_charge_in_the_clean_stack": 1.74}, {"atom": "Si119", "bonds_angstrom": {"O180": 1.606, "O66": 1.613, "O187": 1.657, "Si101": 2.42}, "bond_angles_degrees": [104.3, 106.3, 106.3, 110.3, 113.3, 116.5], "iao_charge": 1.36, "iao_charge_in_the_clean_stack": 1.79}, {"atom": "Y3", "bonds_angstrom": {"O145": 2.205, "O44": 2.219, "O79": 2.242, "O42": 2.363, "O53": 2.38, "O180": 2.388}, "iao_charge": 1.27, "iao_charge_in_the_clean_stack": 1.29}, {"atom": "Y5", "bonds_angstrom": {"O178": 2.156, "O95": 2.186, "O155": 2.288, "O99": 2.313, "O189": 2.391, "O57": 2.945}, "iao_charge": 1.33, "iao_charge_in_the_clean_stack": 1.34}, {"atom": "O180", "bonds_angstrom": {"Si119": 1.606, "Y3": 2.388, "Y37": 2.464}, "bond_angles_degrees": [99.8, 110.3, 134.8], "iao_charge": -0.92, "iao_charge_in_the_clean_stack": -0.91}], "distances_across_the_defect_angstrom": {"Si101–Si119": 2.42, "Si119–Y3": 3.31, "Si101–Y3": 3.35}, "new_bonds_angstrom": {"Y3–O180": 2.39, "Si101–Si119": 2.42}, "broken_bonds_angstrom": {"Y5–O180": 3.37}, "largest_move_of_a_host_atom_angstrom": {"within 5 Å": 1.17, "beyond": 0.26}, "included_correction_for_periodic_images_eV": 0.0, "near_atoms_angstrom": {"Si119": [0.04, -0.85, 0.78], "Si101": [0.75, 1.34, 0.02], "O180": [-0.76, -1.61, -0.38], "O42": [-0.14, 1.73, -1.33], "O66": [-0.84, -0.6, 2.11], "Y3": [-1.51, -0.06, -2.03], "O187": [1.24, -1.87, 1.28], "O93": [0.29, 2.44, 1.17], "O45": [2.31, 1.6, -0.34], "O57": [2.43, -1.53, -1.02], "O79": [0.31, -0.5, -3.28], "Si103": [2.67, -1.97, 0.53], "O53": [-3.24, 0.92, -0.74], "O196": [-3.41, -1.45, 0.49], "Si106": [-1.33, -0.07, 3.53], "O170": [3.7, -0.85, 1.12], "Y32": [1.17, 1.71, -3.39], "O44": [-2.33, -2.05, -2.6], "Y37": [-2.62, -3.22, -0.43], "O145": [-2.03, 0.94, -3.92], "Y5": [1.29, -4.25, -0.85], "O99": [1.06, 4.53, -0.24], "O189": [3.16, -3.49, 0.45], "O155": [-0.93, -4.6, -1.27], "O95": [1.19, -3.87, -3.0], "O178": [3.0, -5.35, -1.57]}}, "change of HSE06's formation energy in a cell of twice the area, eV": -0.04}], "to_add_to_HSE06's_formation_energies_eV": {"with O from amorphous SiO₂ that is in equilibrium with the element Si": -4.29}, "agreement_of_the_functionals": {"formation_energies_of_one_sign": "3 of 3"}, "run_times": ["r²SCAN relaxation in our DFT code (205 atoms): 38 s on 16 vCPUs (AMD EPYC).", "search of the defect's forms with the learned potential PET-MAD, 2 runs (204 atoms): 155 to 262 s each on 16 vCPUs (Intel Xeon).", "r²SCAN single point with a search for lower states in our DFT code (205 atoms): 169 s on 16 vCPUs (AMD EPYC).", "r²SCAN rough single points on the proposed forms in our DFT code, 2 runs (204 atoms): 26 to 113 s each on 16 vCPUs (AMD EPYC 9755).", "r²SCAN relaxation in our DFT code, 12 runs (204 to 205 atoms): 10 to 22 s each on one H100.", "relaxations with a learned potential, and not DFT, 6 runs (204 atoms): 8 to 15 s each on one shared H100.", "r²SCAN single point with a search for lower states in our DFT code, 3 runs (204 atoms): 12 to 19 s each on one H100.", "HSE06 relaxation in our DFT code (205 atoms): 310 s on 16 vCPUs (AMD EPYC).", "HSE06 single point with a search for lower states in our DFT code (205 atoms): 32 s on one H200.", "HSE06 relaxation in our DFT code, 7 runs (204 to 410 atoms): 15 to 64 s each on one H100.", "HSE06 single point with a search for lower states in our DFT code, 5 runs (204 atoms): 32 to 55 s each on one H100.", "HISS single point with a search for lower states in our DFT code, 3 runs (204 atoms): 48 to 74 s each on one H100.", "HISS single point with a search for lower states in our DFT code (205 atoms): 56 s on one H200.", "TASK single point with a search for lower states in our DFT code, 3 runs (204 atoms): 12 to 16 s each on one H100.", "TASK single point with a search for lower states in our DFT code (205 atoms): 130 s on 16 vCPUs (AMD EPYC)."]}